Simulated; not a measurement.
{"formula": "Y11Ta5O28", "space_group": "Pm", "property": "Bader charges", "method": {"name": "r²SCAN, with Bader's analysis of the density", "program": "our DFT code", "known_error": "In our tests on over 100 crystals, our DFT code's and VASP's mean charges of an element differed by 0.01 e in the median, and by about 0.3 e at most, in perchlorates, where our DFT code's match a calculation with all the electrons."}, "notes": ["Sites are numbered by element in the order of the structure's list, and are given only where an element's atoms differ by 0.05 e or more.", "A Bader charge is not an oxidation state: in a salt it's usually smaller, and in an alloy it also counts how the atoms share the space.", "Our own script averages the atoms' charges, and gives any maximum of the density on a bond between two like atoms of a non-metal or metalloid to those atoms.", "The values leave out spin–orbit coupling.", "The remaining notes are on the crystal's structure and ground state.", "The gap in r²SCAN is typically 20 to 30% too narrow, by our tests."], "structure": {"cell": {"a": 7.394, "b": 7.376, "c": 10.431, "beta": 90.19}, "sites": [["Y", "1a", 0, 0, 0], ["Y", "1a", 0.0174, 0, 0.5163], ["Y", "1a", 0.4836, 0, 0.5114], ["Y", "1a", 0.5258, 0, 0.0007], ["Y", "1b", 0.027, 0.5, 0.9797], ["Y", "1b", 0.5172, 0.5, 0.4779], ["Y", "1b", 0.9973, 0.5, 0.4908], ["Y", "2c", 0.2364, 0.2426, 0.2493], ["Y", "2c", 0.7512, 0.2484, 0.7417], ["Ta", "1b", 0.4947, 0.5, 0.9709], ["Ta", "2c", 0.2505, 0.2763, 0.7312], ["Ta", "2c", 0.7576, 0.2517, 0.2418], ["O", "1a", 0.2478, 0, 0.3803], ["O", "1a", 0.2577, 0, 0.6757], ["O", "1a", 0.2678, 0, 0.1114], ["O", "1a", 0.7458, 0, 0.1688], ["O", "1a", 0.7597, 0, 0.8771], ["O", "1a", 0.7472, 0, 0.6119], ["O", "1b", 0.2503, 0.5, 0.3672], ["O", "1b", 0.2797, 0.5, 0.8408], ["O", "1b", 0.291, 0.5, 0.0921], ["O", "1b", 0.74, 0.5, 0.8832], ["O", "1b", 0.7522, 0.5, 0.6085], ["O", "1b", 0.7568, 0.5, 0.3126], ["O", "2c", 0.0341, 0.2641, 0.6205], ["O", "2c", 0.0592, 0.2324, 0.8656], ["O", "2c", 0.4666, 0.2455, 0.8756], ["O", "2c", 0.4649, 0.273, 0.6187], ["O", "2c", 0.5503, 0.2167, 0.3542], ["O", "2c", 0.5996, 0.3156, 0.0975], ["O", "2c", 0.9519, 0.2182, 0.3668], ["O", "2c", 0.9751, 0.2772, 0.1243]], "relaxed_in": "r²SCAN", "starting_structure": "a calculated one from the Materials Project"}, "values": {"mean_charges_e": {"Y": 2.25, "Ta": 2.84, "O": -1.39}, "charges_of_unlike_sites_e": {"Y1": 2.25, "Y2": 2.24, "Y3": 2.24, "Y4": 2.25, "Y5": 2.26, "Y6": 2.24, "Y7": 2.21, "Y8": 2.26, "Y9": 2.28, "Ta1": 3.04, "Ta2": 2.54, "Ta3": 3.04, "O1": -1.44, "O2": -1.38, "O3": -1.48, "O4": -1.37, "O5": -1.44, "O6": -1.46, "O7": -1.48, "O8": -1.33, "O9": -1.36, "O10": -1.41, "O11": -1.44, "O12": -1.35, "O13": -1.39, "O14": -1.4, "O15": -1.37, "O16": -1.39, "O17": -1.38, "O18": -1.31, "O19": -1.37, "O20": -1.41}, "mean_basin_volumes_Å3": {"Y": 12.4, "Ta": 10.1, "O": 13.7}}, "ground_state": {"method": "r²SCAN", "program": "our DFT code", "energy_above_hull_meV_per_atom": 30, "magnetic_order": "none"}, "notes_on_the_results": {"notes": ["The remaining notes are on the crystal's structure and ground state.", "Another structure of this formula, one from the Materials Project in space group P1, lies 9 meV per atom below the crystal."]}, "run_times": {"this_property": ["Our DFT code, r²SCAN single point with Bader charges (44 atoms, 72 k-points): 47 s on 16 vCPUs (AMD EPYC)."]}}